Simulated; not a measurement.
{"formula": "Pd13Cu3", "space_group": "Amm2", "property": "magnetocrystalline anisotropy and orbital moments", "method": {"name": "r²SCAN with spin–orbit coupling, in the projected form, by second variation, summed by tetrahedra, without the spins' canting", "program": "dft", "known_error": "On 20 ferromagnetic metals in our tests, given their measured structures and orders, it had the measured easy direction for 16 and the anisotropy constant within a factor of two for 10, but another order can reverse its sign. r²SCAN has no unique form for spins that can tilt. On 60 random magnets with small cells, in the DFT code but with smearing, older PAW data and coarser k-meshes, the spin–orbit part in its multicollinear form, which we trust less, differed from the projected form's by a median of 21%, and had the other sign for 6."}, "notes": ["The anisotropy is for 0 K, and includes the dipolar energy. We haven't tested the orbital moments against measurements.", "An element's sites are numbered as they come in the structure."], "caution": "Some of these results are doubtful; see the notes after them.", "structure": {"cell": {"a": 7.697, "b": 7.722, "c": 7.737}, "sites": [["Pd", "2a", 0, 0, 0.0004], ["Pd", "2a", 0, 0, 0.4924], ["Pd", "2b", 0.5, 0, 0.0001], ["Pd", "4c", 0.2555, 0, 0.7442], ["Pd", "4d", 0, 0.2475, 0.2459], ["Pd", "4e", 0.5, 0.2412, 0.2492], ["Pd", "8f", 0.2536, 0.2473, 0.4963], ["Cu", "2b", 0.5, 0, 0.496], ["Cu", "4c", 0.2508, 0, 0.2477]], "relaxed_in": "r²SCAN", "starting_structure": "a calculated one from the Alexandria database"}, "values": {"anisotropy_constant_MJ_per_m3": 0.016, "anisotropy_energy_meV_per_magnetic_atom": 0.0017, "easy_axis": "b", "hard_axis": "a", "direction_is_clear_of_the_k_point_error": false, "spin_magnetisation_T": 0.16, "orbital_moments_μB": {"spins along b": {"Pd1": 0.03, "Pd2": 0.03, "Pd3": 0.037, "Pd4": 0.039, "Pd5": 0.025, "Pd6": 0.026, "Pd7": 0.027, "Cu1": 0.003, "Cu2": 0.004}, "spins along c": {"Pd1": 0.034, "Pd2": 0.03, "Pd3": 0.032, "Pd4": 0.038, "Pd5": 0.03, "Pd6": 0.031, "Pd7": 0.031, "Cu1": 0.004, "Cu2": 0.004}}}, "ground_state": {"method": "r²SCAN", "program": "dft", "energy_above_hull_meV_per_atom": 12, "magnetic_order": "ferromagnetic", "kind_of_order_is_decided_in_this_method": false}, "notes_on_the_results": {"notes": ["Spin–orbit coupling is added to the collinear state by second variation. In r²SCAN the spin moments within atomic spheres are Pd1 0.24, Pd2 0.25, Pd3 0.29, Pd4 0.26, Pd5 0.24, Pd6 0.24, Pd7 0.26, Cu1 0.04, Cu2 0.03 μB.", "The easiest direction comes out as b. Spins along c cost 0.0017 meV per magnetic atom more, and along a, the hardest, 0.0189. The barrier between the first two is K = 0.016 MJ/m³, to within about 0.041 from the k-points and how they are summed. K is too near its error, so which direction is easier isn't settled.", "In meV per magnetic atom, the energy along c less that along b is made of −0.0074 from spin–orbit coupling in second variation with smearing, +0.0092 from removing the smearing and +0.0000 from the dipolar fields between the atoms (without a sample's shape). Half the change in each element's spin–orbit energy is Pd −0.0045, Cu +0.0018. That splits what two elements cause together equally between them, and would add up to the first part if second order were exact. Here the shares add up to −0.0027, which is far from it, so they are at best a rough guide to which element causes the anisotropy.", "Orbital moments are means over a site's atoms, projected on orthogonalised (Löwdin) atomic orbitals, in second variation, and positive where parallel to the atom's spin.", "The anisotropy field 2|K|/M would be 0.240 T and the hardness 0.86, but no field, magnetic hardness or energy product is given as a value, since K's sign isn't settled.", "The dipolar part is summed over the spin density of the run without spin–orbit coupling. It leaves out each atom's field on itself, taking an atom to be all the points that lie nearest to it.", "In its projected form, r²SCAN sees the spin density only along the direction that is being tested, so a tilt of the spins away from that direction has no exchange field. Symmetry lets the spins cant when they lie along some of these directions. The projected form leaves out the energy of that canting, which can exceed the whole anisotropy, and reverse its sign.", "The finest k-mesh has 6,615 points. The directions' energies are summed on it by tetrahedra, which have no smearing but converge more slowly with the k-mesh. The density, the spin and orbital moments and the elements' shares have a Gaussian smearing of 0.1 eV. The PAW data and the cutoff, of 495 eV, are the defaults of the DFT code.", "The remaining notes are on the crystal's structure and ground state.", "The magnetic order is undecided, since the lowest states are too close to rank with confidence. DFT often gives a metal weak moments that the real one lacks, so this one's may not be real."]}, "run_times": {"this_property": ["r²SCAN single point (16 atoms, 245 k-points, spin-polarised): 48 s on 8 vCPUs (Intel Xeon).", "NumPy and SciPy, dipolar sum over the spin density: 7 s on 8 vCPUs (Intel Xeon).", "r²SCAN single point with force-theorem magnetic anisotropy, continued from the converged state, 2 runs (16 atoms, 245 k-points, spin-polarised): 10 min (1,960-point k-mesh for the non-self-consistent bands) and 26 min (6,615-point k-mesh for the non-self-consistent bands) on 8 vCPUs (Intel Xeon).", "Together these used 5.0 vCPU-hours."]}}